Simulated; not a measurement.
{"formula": "ZnZrN2", "space_group": "P3m1", "property": "relaxed structure and formation energy", "method": {"name": "r²SCAN", "program": "dft", "known_error": "On compounds other than oxides and halides in our tests, it missed measured formation enthalpies by 0.06 eV per atom and volumes by 1.6% on average. Its competing phases and elements may have used any of our builds. Put on one zero, their energies agreed within 0.13 meV per atom in nine of ten, but about one magnetic run in fifty ended in another state."}, "notes": ["A learned potential took the relaxation's first steps, and DFT finished it. No distortion of lower symmetry was looked for, except any that an order of spins or orbitals brings, so the crystal may be unstable against one.", "The hull is built from a list of measured and predicted phases of these elements, in the same method. Most of those were relaxed by a learned potential and then loosely by DFT, which in a few left the potential's cell as it was.", "In our tests the cohesive energies of 22 transition metals missed by 0.4 eV per atom on average, and a compound carries its elements' errors in proportion.", "A label such as N1 counts that element's sites, in the structure's order.", "The formation energy is relative to hcp Zn, ω-Zr (lower in r²SCAN than its usual form) and N₂ molecules.", "The relaxed crystal is itself among the listed phases, one from the Materials Project.", "The gap in r²SCAN is typically 20 to 30% too narrow, by our tests."], "structure": {"cell": {"a": 3.279, "c": 5.274}, "sites": [["Zn", "1a", 0, 0, 0], ["Zr", "1b", "1/3", "2/3", 0.4479], ["N", "1a", 0, 0, 0.6332], ["N", "1c", "2/3", "1/3", 0.1898]], "relaxed_in": "r²SCAN", "before_relaxation": {"source": "a calculated one from the Materials Project", "space_group": "P3m1", "cell": {"a": 3.281, "c": 5.282}, "sites": [["Zn", "1a", 0, 0, 0], ["Zr", "1b", "1/3", "2/3", 0.4479], ["N", "1a", 0, 0, 0.6327], ["N", "1c", "2/3", "1/3", 0.1895]]}}, "values": {"formation_energy_eV_per_atom": -1.123, "energy_above_hull_meV_per_atom": 0, "cohesive_energy_eV_per_atom": 5.31, "band_gap_eV": 2.48, "gap_is_direct": false, "least_direct_gap_eV": 3.1, "density_g_per_cm3": 6.24, "volume_Å3_per_atom": 12.28, "magnetic_order": "none", "dimensions_of_bonding": 3, "is_polar": true, "nearest_neighbours_Å": {"Zn–N": 1.93, "Zr–N": 2.13}, "neighbours": {"Zn": "4 N (1 at 1.93 and 3 at 2.14 Å) and 3 Zr at 3.03 Å [ZnN₄ tetrahedron, uneven bonds, angles 100 to 118°]", "Zr": "6 N (3 at 2.13 and 3 at 2.33 Å), 3 Zn at 3.03 Å and 6 Zr at 3.28 Å [ZrN₆ octahedron, angles 85 to 101°]", "N1": "1 Zn at 1.93 Å and 3 Zr at 2.13 Å", "N2": "3 Zn at 2.14 Å and 3 Zr at 2.33 Å"}, "shortest_distances_of_other_pairs_Å": {"Zn–Zn": 3.28}, "lowest_mixture_of_other_formulas": [{"formula": "Zr3N4", "space_group": "Pnma", "share_of_atoms": 0.583, "formation_energy_eV_per_atom": -1.806, "structure_is_from": "the Materials Project"}, {"formula": "Zn3N2", "space_group": "Ia-3", "share_of_atoms": 0.417, "formation_energy_eV_per_atom": -0.029, "structure_is_from": "the Materials Project"}], "energy_above_that_mixture_meV_per_atom": -57}, "notes_on_the_results": {"notes": ["Through its 4 N, Zn shares edges with 3 Zr, and corners with 6 Zn (Zn–N–Zn 100°) and 6 Zr. Through its 6 N, Zr shares edges with 3 Zn and 6 Zr, and corners with 6 Zn.", "Learned potentials relaxed some other structures of this formula and put them higher, and DFT didn't calculate them. The nearest is in space group I4_1/amd, and is estimated to lie about 80 meV per atom higher.", "No moments survive from a start with parallel spins.", "The band gap is indirect, from Γ to L. The least direct gap lies at L."]}, "run_times": {"relaxation_and_ground_state": ["The learned potential PET-MAD, first guess at the structure, which DFT may not use (4 atoms): 12 s on 4 vCPUs (AMD EPYC).", "r²SCAN single point, 2 runs (4 atoms): 4 s (240 k-points, spin-polarised) and 4 s (847 k-points) on 4 vCPUs (AMD EPYC).", "r²SCAN relaxation (4 atoms, 240 k-points, 6 steps): 5 s on 4 vCPUs (Intel Xeon 6975P-C).", "r²SCAN single point with band energies, 3 runs (4 atoms, 240 k-points): from 4 s (bands at 15 k-points) to 8 s (bands at 41 k-points) on 4 vCPUs (Intel Xeon), summing to 20 s.", "Together these used 3.0 vCPU-minutes."]}}